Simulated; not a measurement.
{"formula": "FeCo5Ni12", "space_group": "Cmmm", "property": "Bader charges", "method": {"name": "r²SCAN, with Bader's analysis of the density", "program": "our DFT code", "known_error": "In our tests on over 100 crystals, our DFT code's and VASP's mean charges of an element differed by 0.01 e in the median, and by about 0.3 e at most, in perchlorates, where our DFT code's match a calculation with all the electrons."}, "notes": ["Sites are numbered by element in the order of the structure's list, and are given only where an element's atoms differ by 0.05 e or more.", "A Bader charge is not an oxidation state: in a salt it's usually smaller, and in an alloy it also counts how the atoms share the space.", "Our own script averages the atoms' charges, and gives any maximum of the density on a bond between two like atoms of a non-metal or metalloid to those atoms.", "Electrons between the atoms, as in an electride, count as an atom's unless the density has a maximum there.", "The remaining notes are on the crystal's structure and ground state.", "r²SCAN puts the magnetic metals Cr, Fe and Co too low in energy beside many of their compounds, so one that has been made can seem unstable, most of all where that element is among its competing phases.", "r²SCAN can give a metal moments that are too large, or that the real one lacks, and can choose the wrong order."], "structure": {"cell": {"a": 10.448, "b": 10.566, "c": 3.464}, "sites": [["Fe", "2a", 0, 0, 0], ["Co", "2c", 0.5, 0, 0.5], ["Co", "4g", 0.3338, 0, 0], ["Co", "4h", 0.1706, 0, 0.5], ["Ni", "4i", 0, 0.3337, 0], ["Ni", "4j", 0, 0.1661, 0.5], ["Ni", "8p", 0.1672, 0.1663, 0], ["Ni", "8q", 0.1661, 0.3334, 0.5]], "relaxed_in": "r²SCAN", "starting_structure": "a calculated one from the Alexandria database"}, "values": {"mean_charges_e": {"Fe": 0.45, "Co": 0.14, "Ni": -0.1}, "charges_of_unlike_sites_e": {"Co1": 0.16, "Co2": 0.16, "Co3": 0.11}, "mean_basin_volumes_Å3": {"Fe": 10.1, "Co": 10.4, "Ni": 10.8}}, "ground_state": {"method": "r²SCAN", "program": "our DFT code", "energy_above_hull_meV_per_atom": 16, "magnetic_order": "ferromagnetic"}, "run_times": {"this_property": ["Our DFT code, r²SCAN single point with Bader charges (18 atoms, 1,200 k-points, spin-polarised): 6.6 min on 16 vCPUs (Intel Xeon)."]}}